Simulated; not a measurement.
{"formula": "Y5IrIn4", "space_group": "P4/mmm", "property": "magnetic moments under pressure", "method": {"name": "r²SCAN, from cells of slightly less and more volume with the shape and atoms relaxed, at 0 K", "program": "dft", "known_error": "In our tests of r²SCAN on three strongly magnetic metals, the net moment's fall with pressure was within 12% of the measured one in two of them, but three times too small in YFe₂, and in 29 crystals whose d ln m/d ln V was 1 or more, another meta-GGA found no magnetic order in half, and typically differed by a factor of two in the rest."}, "notes": ["The values leave out spin–orbit coupling."], "caution": "The crystal's structure or ground state is in some doubt; see the notes after the results.", "values": {"log_moment_slope_with_log_volume": 1.29, "hydrostatic_bulk_modulus_GPa": 69.0}, "structure": {"cell": {"a": 3.463, "c": 21.005}, "sites": [["Y", "1a", 0, 0, 0], ["Y", "2g", 0, 0, 0.209], ["Y", "2g", 0, 0, 0.4208], ["Ir", "1d", 0.5, 0.5, 0.5], ["In", "2h", 0.5, 0.5, 0.1043], ["In", "2h", 0.5, 0.5, 0.3117]], "relaxed_in": "r²SCAN", "starting_structure": "a calculated one from the Alexandria database"}, "ground_state": {"method": "r²SCAN", "program": "dft", "energy_above_hull_meV_per_atom": 34, "magnetic_order": "ferrimagnetic", "kind_of_order_is_decided_in_this_method": false}, "notes_on_the_results": {"notes": ["With 2% less and more volume (steps of 0.02 in ln V), and the shape and atoms relaxed, in the same magnetic order, the pressure changes by +1.44 and −1.32 GPa, which is a bulk modulus of 69.0 GPa. Each 1% of volume changes a by 0.28% and c by 0.43%.", "The integral of the spin density's size, which is 0.11 μB per atom, changes by −2.39% when squeezed and by +2.79% when stretched, so d ln m/d ln V is 1.29. The net moment changes by −0.019 and +0.022 μB per formula unit.", "The remaining notes are on the crystal's structure and ground state.", "The magnetic order is undecided, since the lowest states are too close to rank with confidence. DFT often gives a metal weak moments that the real one lacks, so this one's may not be real."]}, "run_times": {"this_property": ["r²SCAN relaxation in a fixed cell, 7 runs (10 atoms, 392 k-points, spin-polarised): from 22 s (2 steps) to 61 s (3 steps) on 16 vCPUs, summing to 3.7 min."]}}